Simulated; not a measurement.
{"molecule": "SbBr", "what": "The cross section and rate for the ionisation of antimony monobromide by electrons, with its polarisability, in the gas", "formula": "BrSb", "about": "Each species is calculated as one molecule in vacuum, in its lowest form found. Molecules are chosen to fill series, and some have never been made.", "series": ["The ions of MBr, in the gas", "The ions of SbX, in the gas", "The ions of SbOₙBr, in the gas", "The ions of SbHₙBr, in the gas", "The ions of SbFₙBr, in the gas", "The ions of SbClₙBr, in the gas", "The ions of SbBrₙ, in the gas"], "method": {"structure": "The lowest form found of the neutral, a triplet, from starts that the learned potential OrbMol-v2 proposed. It was relaxed in ωB97X-D3(BJ), in PySCF.", "cross_section": "The binary-encounter-Bethe (BEB) model of Kim and Rudd (Phys. Rev. A 50, 3954), a formula with no fitted constant, on the binding and kinetic energies of Hartree–Fock orbitals from PySCF 2.15.1. Those are in def2-TZVP. The level with the largest share (92%) of the orbital that ωB97X-D3(BJ)'s ion lacks is moved to ωB97M-V's vertical ionisation energy, as is any that lies above that, and the others keep Hartree–Fock's energies, which are often too deep. The rates depend strongly on those levels, so they're rougher than the peak. It's the total over all the ions that a collision gives, but leaves out excitation followed by autoionisation. Orbitals of like energies are listed together. Atoms beyond Ne have that basis uncontracted, and SBKJC core potentials, after Huo and Kim (Chem. Phys. Lett. 319, 576). Ionisation from those cores is left out.", "on_G₀W₀'s_levels": "The same sum, on ωB97X-D3(BJ)'s orbitals in that basis, with their binding energies from PySCF's G₀W₀ (density-fitted, by analytic continuation), and with no level moved. Each estimates a band of the photoelectron spectrum, without spin–orbit coupling, though beyond about 20 eV a real band often breaks up into satellites. Levels that DFT puts deeper than 40 eV only keep DFT's energies, and are marked so. A level's make-up is Löwdin's, in the free atoms' orbitals. Each spin has levels of its own, which only roughly stand for the ion's multiplets.", "dipole_and_polarisability": "ωB97M-V without its VV10 term, in PySCF, with all electrons in x2c-TZVPPall and diffuse functions. The polarisability is the electronic part alone, from the dipole in small static fields."}, "checks_against_measurements": ["On 13 measured peak cross sections of main-group molecules (etchants, CO2 and halides of Si, Ga, Ge and Sn), BEB on Hartree–Fock's levels is off by a mean of 1.54 Å² (20.6%), and it misses the limits that were set beforehand (20% in values, 50% in their differences, and 85% of those with the right sign). Its mean signed error is -9.8%, and its largest is 3.71 Å². Its differences between related molecules are 38% off, and 10 of the 11 that are clearly not zero have the right sign. On those 13, BEB on G₀W₀'s levels is off by 22.7%, and misses the limits too. On 7 more (alcohols, oxides of nitrogen and C2H2), which are too few to judge, the two are off by 12.5% and 20.6%, or 16.1% and 19.5% with a rough value for SiMe4.", "The rates, and the cross sections away from the peak, aren't checked.", "On 240 measured photoelectron bands up to 20 eV, of 50 small closed-shell molecules with no metal (matched in order), G₀W₀ is off by a mean of 0.24 eV (1.6%) and at most 1.0 eV, which passes the limit of 3% that was set beforehand. On 58 measured first bands of closed shells, many with heavy atoms, G₀W₀ is off by a mean of 0.15 eV (1.3%) and at most 0.5 eV, which passes the limit of 3% that was set beforehand. Radicals' aren't checked.", "On 16 measured polarisabilities (of hydrides, halides, three metallocenes and OsO4), ωB97M-V is off by a mean of 0.31 Å³ (3.6%), which passes the limit of 6% that was set beforehand, as do its trends. It had no case like this one, so this counts as unchecked."], "vertical_ionisation_energy_eV": {"ωB97M-V": 8.29, "PBE0-D3(BJ)": 8.31, "r²SCAN-D4": 8.34, "B2GP-PLYP-D3(BJ)": 8.22, "CCSD(T)": 8.25}, "Hartree–Fock_orbitals_[binding_eV,kinetic_eV,electrons]": [[8.9, 12.7, 2, "moved to the ionisation energy"], [11.3, 14.4, 1], [11.4, 16.8, 2], [12.1, 15.5, 3], [16.5, 10.4, 1], [19.9, 9.1, 1], [27.9, 12.5, 2]], "BEB_cross_section_Å²": {"10 eV": 0.585, "12 eV": 1.34, "15 eV": 3.18, "20 eV": 5.51, "30 eV": 8.01, "50 eV": 9.26, "70 eV": 9.01, "100 eV": 8.16, "200 eV": 5.85, "500 eV": 3.18, "1000 eV": 1.86}, "its_peak": {"eV": 52, "Å²": 9.26}, "BEB_rate_coefficient_for_Maxwellian_electrons_m³_per_s": {"kT = 2 eV": {"value": 7.3e-16, "with_the_methods'_highest_and_lowest_ionisation_energies": [7.1e-16, 7.6e-16]}, "kT = 3 eV": {"value": 4.4e-15, "with_the_methods'_highest_and_lowest_ionisation_energies": [4.3e-15, 4.5e-15]}, "kT = 5 eV": {"value": 2.2e-14, "with_the_methods'_highest_and_lowest_ionisation_energies": [2.2e-14, 2.2e-14]}, "kT = 10 eV": {"value": 8.8e-14, "with_the_methods'_highest_and_lowest_ionisation_energies": [8.7e-14, 8.9e-14]}}, "on_G₀W₀'s_levels": {"G₀W₀_levels_[binding_eV,kinetic_eV,electrons,make-up]": [[8.6, 12.6, 2, "81% Sb 5p"], [10.9, 16.7, 2, "93% Br 4p"], [11.4, 15.6, 3, "72% Br 4p, 20% Sb 5p"], [11.9, 15.9, 1, "61% Br 4p, 25% Sb 5p"], [16.0, 9.9, 1, "72% Sb 5s, 22% Br 4p"], [17.6, 9.3, 1, "80% Sb 5s"], [24.1, 12.7, 2, "88% Br 4s"]], "BEB_cross_section_Å²": {"10 eV": 0.452, "12 eV": 1.33, "15 eV": 3.25, "20 eV": 5.71, "30 eV": 8.38, "50 eV": 9.67, "70 eV": 9.39, "100 eV": 8.5, "200 eV": 6.08, "500 eV": 3.3, "1000 eV": 1.93}, "its_peak": {"eV": 52, "Å²": 9.67}, "BEB_rate_coefficient_for_Maxwellian_electrons_m³_per_s": {"kT = 2 eV": 6.8e-16, "kT = 3 eV": 4.3e-15, "kT = 5 eV": 2.2e-14, "kT = 10 eV": 9.1e-14}, "agreement": "Its first level, at 8.57 eV, is 1% above ωB97M-V's vertical ionisation energy without its spin–orbit shift. Its peak is 4% above that on Hartree–Fock's levels, and its rate at kT = 3 eV is 2% below theirs."}, "in_ωB97M-V": {"dipole_moment_D": 1.86, "mean_polarisability_Å³": 9.71}, "atoms_in_ωB97X-D3(BJ)_Å": "Sb 0.000 0.000 0.000; Br 1.777 -0.496 -1.637", "run_times": ["ωB97X-D3(BJ) relaxations of a neutral species, with its vibrations, and its single points in four functionals and with spin–orbit coupling, and its ions at that structure, its Hartree–Fock orbitals and its dipole in small fields, in PySCF (2 atoms): 156 s on 4 vCPUs (AMD EPYC).", "ωB97X-D3(BJ) single points of a neutral and its cation, with the neutral's Hartree–Fock orbitals and G0W0 levels, in PySCF (2 atoms): 25 s on 4 vCPUs (AMD EPYC)."]}